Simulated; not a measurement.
{"formula": "LiIr", "space_group": "P-6m2", "property": "optical response and colour of a metal", "method": {"name": "r²SCAN", "program": "dft", "known_error": "In our tests on 21 metals, its reflectance near 633 nm missed the measured one by 4 percentage points in the median, but by 19 to 28 in copper, TiN and AuAl₂, and in an earlier test by 38 in VN."}, "notes": ["The spectrum is that of independent particles, without local fields or spin–orbit coupling. The free electrons' damping isn't calculated, but taken as 0.1 eV. The transitions between bands are smeared by 0.1 eV, and their lifetimes, which would smooth peaks and dips, are left out.", "A reflectance is a flat surface's at normal incidence, and the colour is that of its mirror reflection in daylight. They and ε are means over polarisations. The film is free-standing and has that mean ε, and the sunlight is AM1.5G. The sphere is far smaller than the wavelength, and a value for a range is a mean over photon energy. The dip is the lowest clear local minimum from 390 to 750 nm, and its place is only rough.", "The lowest plasmon is taken as the first energy at which ε₁ rises through zero with an ε₂ under 2, or under 5 if that zero is sharp. The strongest peak of energy loss can lie far higher."], "structure": {"cell": {"a": 2.648, "c": 4.365}, "sites": [["Li", "1a", 0, 0, 0], ["Ir", "1d", "1/3", "2/3", 0.5]], "relaxed_in": "r²SCAN", "starting_structure": "a measured one from the Crystallography Open Database"}, "values": {"unscreened_plasma_energy_of_free_electrons_eV": 7.2, "least_unscreened_plasma_energy_over_polarisations_eV": 0.5, "polarisation_of_plasmon_and_onset": "across c", "lowest_plasmon_eV": 7.85, "interband_onset_eV": null, "reflectance_percent": {"450 nm": 58, "550 nm": 49, "633 nm": 41, "650 nm": 40}, "permittivity_at_633_nm": {"ε1": 7.9, "ε2": 11}, "dip_in_reflectance": {"wavelength_nm": 660, "reflectance_percent": 39}, "interband_ε2": {"0.5 eV": 0.65, "0.75 eV": 2.9, "1 eV": 4.1, "1.25 eV": 4.6, "1.5 eV": 5.0, "2 eV": 11, "3 eV": 12, "5 eV": 5.5}, "colour_CIELAB": {"L*": 75, "a*": -3, "b*": -10, "C*": 10}, "sunlight_absorbed_by_an_opaque_piece_percent": 41, "daylight_through_a_10_nm_film_percent": 26, "width_of_hyperbolic_range_eV": 1.34, "absorption_of_a_small_sphere_in_water_um2_per_um3": {"400 to 700 nm": 8.1, "700 to 1350 nm": 3.9}, "mean_interband_ε2_from_800_to_2500_nm": 3.7}, "ground_state": {"method": "r²SCAN", "program": "dft", "energy_above_hull_meV_per_atom": 24, "magnetic_order": "none"}, "notes_on_the_results": {"notes": ["The free electrons' plasma energy is 7.20 eV (8.8 across c and 0.5 along c). The plasmon is given for light polarised across c, where the crystal conducts best. That polarisation's ε₁ first rises through zero at 1.83 eV, but with an ε₂ of 11 that is too damped to count as a plasmon. The lowest zero that is sharp, or has little loss, is the plasmon at 7.85 eV. By axis, the lowest plasmons are: 7.85 eV (a zero at 1.83 eV is too damped) across c and none under 8 eV (a zero at 0.11 eV is too damped) along c.", "Up to 8 eV, the mean ε₂ of the transitions between bands has local peaks of 22 at 2.4 eV and 19 at 3.6 eV. For light polarised across c, the ε₂ of the transitions between bands is already over 1 at 0.3 eV, the lowest energy that is looked at, so no onset is given. A clear window, in which it stays under 1 just above the plasmon, is looked for only where the plasmon lies under 5 eV.", "At 633 nm, by axis, ε is 4.7 + 15i across c and 14 + 1.4i along c. Depending on the polarisation, it reflects 45% across c and 34% along c, a contrast of 11 points.", "Between 0.5 and 5 eV, a small sphere of it in water absorbs with its most prominent peak at 1.76 eV, where its cross-section for each volume is 13 μm² per μm³ and ε is −3.6 + 9.5i for the polarisation that absorbs most. By 5 eV that cross-section has risen further, to 101. The sphere's plasmon needs ε₁ near −3.5 and a small ε₂.", "From 0.3 eV, the lowest energy that is looked at, to 1.64 eV the crystal is hyperbolic: ε₁ is negative for one polarisation and positive for another, and in both larger in size than ε₂. The loss matters least at 0.67 eV, where ε is −150 + 28i across c and 11 + 0.22i along c. Its upper end is set by the negative ε₁, and just beyond it ε is −8.8 + 9.2i across c."]}, "run_times": {"this_property": ["r²SCAN single point with independent-particle optics (2 atoms, 2,560 k-points, 15 empty bands): 5.0 min on 4 vCPUs (AMD EPYC)."]}}